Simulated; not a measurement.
{"formula": "Pt2Cu2Au", "space_group": "Cmmm", "property": "orbital make-up of the electronic states", "method": {"name": "r²SCAN, with Löwdin's projections of the states", "program": "our DFT code", "known_error": "In our tests on 61 crystals, our DFT code and VASP agreed within 0.05 eV on a centre and 1 point on a share nine times in ten, but another choice of orbitals often changes a share by 10 to 60% of itself, and typically moves a centre by 0.1 eV, or by 0.3 for an early metal's d and 0.7 for a metal's p."}, "notes": ["Our DFT code projects the states on free atoms' orbitals, made orthogonal by Löwdin's method, and our own script averages over energy, so counts and shares are approximate.", "A shell's centre is the mean energy of the middle 80% of its filled states, over all its element's atoms, and its marks are the means around their 10% and 90% points. Its count includes its share of the bonds, so a formally empty shell has one too.", "Energies are from the Fermi level, and states are counted down to −12 eV. A shell may have gaps between its marks, so its centre is a mean and needn't be a level. Weight in a distant band can pull a mark far out, and the centre too.", "Densities of states are of both spins, and are converged to about 5%, except beside narrow peaks and in dips. Those at the Fermi level are averaged over about 0.1 eV, so beside a steep edge they take in its tail.", "The rest of the states lies in shells that aren't named, such as most elements' outer s, or in no orbital, as between the atoms. Most metals' empty p shells aren't projected on, so their neighbours' counts and shares take in part of that weight.", "These states are calculated without spin–orbit coupling, which would split Au 5d and Pt 5d."], "values": {"filled_shells": {"Pt 5d": {"electrons_per_atom": 9.0, "centre_eV": -3.03, "lower_mark_eV": -5.4, "upper_mark_eV": -0.6}, "Cu 3d": {"electrons_per_atom": 9.8, "centre_eV": -2.45, "lower_mark_eV": -4.4, "upper_mark_eV": -1.2}, "Au 5d": {"electrons_per_atom": 9.7, "centre_eV": -4.85, "lower_mark_eV": -6.7, "upper_mark_eV": -2.2}}, "states_at_the_fermi_level_per_eV_per_atom": 0.59, "mean_states_per_eV_per_atom_in_ranges_from_the_fermi_level": {"−1.5 to 0 eV": 1.19, "−0.3 to 0 eV": 0.7, "0 to 0.3 eV": 0.47, "0 to 1.5 eV": 0.33}, "shares_at_the_fermi_level_percent": {"Pt 5d": 60, "Cu 3d": 15, "Au 5d": 2, "the rest": 22}, "states_at_the_fermi_level_per_eV_per_atom_of_its_element": {"Pt 5d": 0.89, "Cu 3d": 0.23, "Au 5d": 0.06}}, "structure": {"cell": {"a": 2.735, "b": 19.29, "c": 2.757}, "sites": [["Pt", "4i", 0, 0.19, 0], ["Cu", "4j", 0, 0.4017, 0.5], ["Au", "2a", 0, 0, 0]], "relaxed_in": "r²SCAN", "starting_structure": "a calculated one from the Alexandria database"}, "ground_state": {"method": "r²SCAN", "program": "our DFT code", "energy_above_hull_meV_per_atom": 103, "magnetic_order": "none"}, "notes_on_the_results": {"notes": ["Within 1.5 eV of the Fermi level the density of states, per eV and atom and averaged over about 0.1 eV, is highest (1.83) at the lower end of that range. Within 1.5 eV of the Fermi level it is lowest (0.23) at +1.25 eV."]}, "run_times": {"this_property": ["Our DFT code, r²SCAN single point with density of states (5 atoms, 13×13×13 k-mesh, 24×24×24 k-mesh for the density of states): 57 s on 16 vCPUs (Intel Xeon)."]}}